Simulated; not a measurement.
{"formula": "Ti2Ru3As2", "space_group": "R3m", "property": "point defect", "of": {"defect": "N on As's site", "site": ["As", "3a", 0, 0, 0.2523]}, "method": {"name": "r²SCAN supercell at one k-point, searched from several starting structures in PBEsol, corrected for its size, and set against HSE06's band edges", "program": "VASP 6.6.1, with our DFT code for the band edges and the permittivity, and pydefect 0.10.1 for the correction"}, "notes": ["N₂ is taken as no richer than at 1000 K and 1 bar, and all else is at 0 K.", "An electron that might trap itself beside it wasn't sought. Only the nearest neighbours are listed, so longer bonds may be left out."], "caution": "Some of these results are doubtful; see the notes after them.", "structure": {"cell": {"a": 4.211, "c": 20.565}, "sites": [["Ti", "3a", 0, 0, 0], ["Ti", "3a", 0, 0, 0.4889], ["Ru", "3a", 0, 0, 0.1227], ["Ru", "3a", 0, 0, 0.6173], ["Ru", "3a", 0, 0, 0.8719], ["As", "3a", 0, 0, 0.2523], ["As", "3a", 0, 0, 0.7403]], "relaxed_in": "r²SCAN", "starting_structure": "a calculated one from the Open Quantum Materials Database"}, "values": {"host_band_gap_eV": 0.89, "stable_charges": [-1, -2, -4], "further_charges_may_be_stable": true, "transition_levels": [{"charges": "-1/-2", "above_valence_band_eV": null, "below_conduction_band_eV": null}, {"charges": "-2/-4", "above_valence_band_eV": 0.53, "below_conduction_band_eV": 0.36}], "formation_energy_with_fermi_level_at_valence_band_top_eV": {"-1": null, "-2": 4.99, "-4": 6.05}, "formation_energy_with_fermi_level_in_mid_gap_eV": 4.1, "growth_for_these_energies": {"favours_the_defect": "most", "chemical_potentials_from_elements_at_0_K_eV": {"N": -2.21, "As": -0.8}, "in_equilibrium_with": ["the phases into which the crystal would decompose, in its place", "elemental Ru", "solid TiRu from the Materials Project", "solid Ti₅Ru₆As₆ from our own calculations", "solid TiN from the Materials Project"]}}, "ground_state": {"method": "r²SCAN", "program": "our DFT code", "energy_above_hull_meV_per_atom": 29, "magnetic_order": "none"}, "notes_on_the_results": {"notes": ["Charges from +2 to −4 were calculated, in a supercell of 77 atoms whose images lie 11.1 Å apart. There, at one mean-value k-point, away from Γ, VASP relaxed 29 defect structures with PBEsol, and then, with r²SCAN, the best at each charge that the defect held. A relaxation stops, often at its first step in the second functional, once it is predicted to gain under 4 meV more in the first or 8 meV in the second, and that gain is counted. One that runs out of steps may have up to 50 meV left. The size correction (after Kumagai and Oba) uses a static permittivity of 49 to 54 by axis. Of two sites it is on the one that is lowest at a charge of 0, by 0.43 eV in PBEsol. Its other charges were started only there, and on another site its levels may differ.", "Aligned by the mean electrostatic potential, HSE06's valence-band top lies 0.17 eV below r²SCAN's, and its conduction-band bottom 0.15 eV above r²SCAN's, whose gap is 0.57 eV with the supercell's settings. Unless it is said below, a deep level stays put while those edges move, so its depth changes by that edge's shift.", "The level (−1/−2) isn't settled: at a charge of −1, its hole might trap itself in so polar a crystal, and no distortion that would trap it was calculated. The level (−2/−4) is where those two charges cross, but the charge −3 may be stable between them, since its hole might trap itself in so polar a crystal, and no distortion that would trap it was calculated. The charge of −2 may not be stable at all, since the state at a charge of −3 may lie lower. It isn't known whether the defect can turn positive.", "At a charge of −2, it has 1 Ti at 1.88 Å and 3 Ru at 2.03 Å, where As had 7 Ru at 2.52 to 2.67 Å and 3 Ti at 2.95 Å (of which 2 Ti are now 3.24 Å away and 4 Ru are now 3.50 to 3.57 Å away), and lies 1.3 Å off the site. At a charge of −4, it has 3 Ti at 1.95 to 2.68 Å and 2 Ru at 2.20 Å, where As had 7 Ru at 2.52 to 2.67 Å and 3 Ti at 2.95 Å (of which 5 Ru are now 2.95 to 3.98 Å away), and lies 1.4 Å off the site, and one Ti atom has moved 0.8 Å towards the defect's site.", "At a charge of 0 it or the atoms near it can rearrange, but the best such structure that was found misses being stable by 0.79 eV where it comes nearest: it has 1 Ti at 1.88 Å and 4 Ru at 2.05 Å, where As had 7 Ru at 2.52 to 2.67 Å and 3 Ti at 2.95 Å (of which 3 Ti are now 3.38 to 4.50 Å away and 3 Ru are now 3.52 to 3.63 Å away), and lies 1.5 Å off the site.", "These energies put the crystal 29 meV per atom above its competing phases of other formulas, which is within the functional's error, so it is taken as level with them, which narrows the chemical potentials' range or fixes them.", "These further numbers aren't settled. States at a charge of −1 and −3 aren't counted, since a carrier might trap itself more deeply. If they are counted, then by r²SCAN's own states, at +2, +1, 0, −1, −2, −3 and −4, (0/−1) lies 0.75 eV inside the valence band, (−1/−2) lies 0.03 eV inside the valence band and the metastable (−3/−4) lies 0.04 eV above the valence-band top. A carrier in a wide orbital is counted from its band edge there, and moves with it from r²SCAN to HSE06. The energy of so spread an electron depends on the cell. At its one k-point, the perfect crystal's lowest empty level lies 0.22 eV above the conduction-band bottom. The energy of so spread a hole depends on the cell. At its one k-point, the perfect crystal's highest filled level lies 0.32 eV below the valence-band top.", "Whether a charge more positive than −1 is stable isn't known, since that turns on an energy that this method can't give.", "These numbers aren't settled, and are only for information. With the Fermi level at the valence-band top, the formation energy came out at 6.20 eV at a charge of +2, 5.97 eV at +1, 4.97 eV or less at 0 and 4.98 eV or less at −1. A bound isn't a run's energy, but that of the next charge with a weakly bound carrier added.", "The remaining notes are on the crystal's structure and ground state.", "At its size, the gap in r²SCAN is typically 20 to 40% too narrow, by our tests, and can be under half the real one."], "on_the_method": {"known_error": "This sort of defect wasn't checked systematically, but donors' levels deeper than 0.1 eV were 0.4 eV from measured ones on average, and anion vacancies' 0.6 eV; formation energies were 0.5 eV off for Schottky and Frenkel pairs, nearly all in halides, and a like calculation of neutral oxygen vacancies was 0.8 eV off."}}, "run_times": {"this_property": ["Our DFT code, r²SCAN single point (7 atoms, 108 k-points): 7 s on 4 vCPUs (Intel Xeon).", "Our DFT code, HSE06 single point with band energies (7 atoms, 196 k-points, bands at 2 k-points): 60 s on 16 vCPUs (Intel Xeon).", "Our DFT code, r²SCAN single point with band energies (7 atoms, 196 k-points, bands at 4 k-points): 10 s on 4 vCPUs (Intel Xeon).", "Our DFT code, r²SCAN DFPT Γ-point phonons, permittivity and Born charges with their ground state (7 atoms, 392 k-points, further k-points of its own for the field's response): 32 s on 16 vCPUs (AMD EPYC).", "pydefect, finite-size charge corrections, 30 runs: 2 to 4 s each on 4 vCPUs (AMD EPYC), summing to 82 s.", "Its runs, timed or not, include those on the perfect crystal, and any on an element, but not those behind its hull of competing phases."]}}